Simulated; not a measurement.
{"material": "amorphous Ti₃₀Si₂₄Zr₂₄Ge₂₂ oxide", "family": "optical oxide films and glasses", "design": {"base": "Ti", "second": "Si", "second_percent": 24, "third": "Zr", "third_percent": 24, "fourth": "Ge", "fourth_percent": 22}, "nominal_atomic_percent": {"Ge": 7.33, "O": 66.67, "Si": 8.0, "Ti": 10.0, "Zr": 8.0}, "method": "One cell of this glass, which learned potentials quenched from the melt and DFT then relaxed. One cell's values scatter about the glass's. Springs kept the hot anions from pairing. So fast a quench leaves more disorder than a real glass has, and the composition may really crystallise or unmix. VASP then calculated the cells in r²SCAN+rVV10 at one k-point, without spin. A cell counts as relaxed if no force is over 0.15 eV/Å. A learned potential proposes how the ions follow a strain or a field, and directions in which it slides are pinned. That can leave one cell's modulus a fifth too high. The moduli are Voigt's averages, an upper bound. Neighbours are counted within 1.32 times the cation's usual distance to its three nearest anions, and their means are over the cations. The mean bond length averages each kind of bond's median. The formation energy is from the elements' crystals and molecules, whose runs had their own cutoff and k-meshes, with no correction. The electrons' responses are plain r²SCAN's. The spectrum is of independent electrons on a finer mesh, with the empty bands raised by HSE06's shift. Tauc's line is fitted where α is 30,000 to 200,000 per cm, and no gap is given where it ends well below the cells' lowest transitions. The index is at 633 nm, from ε∞ in a finite field, with that spectrum's dispersion.", "check_against_measurements": {"summary": "Against measurements on dense films and bulk glasses of oxides and oxynitrides, this method's mean error, and its root-mean-square error in a change, were: density 1% low and 5% (45 cases); Young's modulus 18% low and 21% (29 cases); index 1% high and 3% (34 cases); dielectric constant κ 3% low and 37% (76 cases); Tauc gap 13% low and 23% (31 cases, and 1 with no value). Over amorphous materials of all sorts, they were 1% high and 2% for 50 bond lengths, and 1% high and 13% for 53 coordination numbers. No formation energy or thermal conductivity was compared.", "properties": {"density": {"bar": "met", "least_change_taken_as_resolved": "12%"}, "Young's modulus": {"bar": "missed, with an error in a change of 21% (23% among films), against a bar of 11% and 64% for predicting no change", "least_change_taken_as_resolved": "26%"}, "refractive index": {"bar": "missed, with an error in a change of 4.1% among films, against a bar of 3.5% and 19% for predicting no change", "least_change_taken_as_resolved": "7%"}, "dielectric constant κ": {"bar": "missed, with an error in a change of 37% (45% among films), against a bar of 15% and 90% for predicting no change", "least_change_taken_as_resolved": "57%"}, "Tauc gap": {"bar": "missed, with an error in a change of 23%, against a bar of 9% and 39% for predicting no change", "least_change_taken_as_resolved": "26%"}, "mean bond length": {"bar": "missed, with an error in a change of 2.7% among films, against a bar of 2% and 22% for predicting no change", "least_change_taken_as_resolved": "4%"}, "mean coordination number": {"bar": "missed, with an error in a change of 13% (15% among films), against a bar of 10% and 69% for predicting no change", "least_change_taken_as_resolved": "17%"}}}, "atoms_in_the_cell": {"Ge": 7, "O": 66, "Si": 8, "Ti": 10, "Zr": 8}, "density_g_per_cm3": 3.72, "youngs_modulus_gpa": 87.535, "mean_coordination": 5.0, "mean_bond_length_angstrom": 1.888, "formation_energy_ev_per_atom": -2.926, "static_dielectric_constant": 11.591, "refractive_index": 1.898, "tauc_gap_ev": 4.507, "bulk_modulus_gpa": 69.372, "shear_modulus_gpa": 33.936, "electronic_dielectric_constant": 3.481, "hse06_gap_between_levels_at_gamma_ev": 4.49, "failures": [], "structure_from_the_learned_potential": {"cubic_cell_side_angstrom": 11.028, "positions_angstrom": {"Ge": [[5.379, 0.383, 5.308], [10.687, 0.4, 0.834], [10.891, 3.062, 2.46], [3.823, 7.132, 0.507], [2.142, 4.382, 0.532], [2.636, 8.28, 7.987], [5.812, 8.765, 1.541]], "O": [[5.307, 8.274, 10.903], [3.436, 3.53, 3.14], [0.658, 10.096, 0.255], [8.882, 10.711, 7.518], [4.416, 9.5, 2.275], [5.389, 1.169, 10.489], [3.051, 5.829, 4.482], [0.696, 4.226, 1.43], [0.596, 10.831, 8.138], [4.23, 8.958, 8.222], [9.208, 3.487, 2.318], [1.571, 2.124, 6.843], [1.746, 8.969, 6.68], [7.95, 3.643, 8.566], [5.3, 1.933, 1.971], [6.371, 10.052, 8.774], [3.058, 5.675, 1.357], [0.25, 1.674, 10.358], [3.336, 3.144, 0.359], [4.493, 0.984, 7.111], [7.202, 6.072, 9.824], [4.977, 7.063, 1.909], [8.674, 10.069, 4.361], [9.824, 10.378, 2.091], [5.463, 3.875, 9.749], [1.574, 9.448, 3.456], [0.478, 3.371, 4.075], [5.558, 5.759, 4.67], [8.49, 6.535, 1.074], [7.259, 2.773, 0.314], [6.932, 0.537, 6.08], [7.776, 1.212, 2.233], [7.942, 5.968, 3.607], [3.576, 4.263, 8.103], [6.24, 10.728, 3.767], [4.816, 1.87, 4.594], [7.754, 1.042, 9.414], [2.517, 8.256, 0.745], [8.789, 9.508, 9.702], [9.169, 1.016, 0.189], [1.63, 8.415, 9.402], [3.043, 0.869, 2.963], [2.863, 1.656, 8.936], [1.078, 4.709, 6.09], [1.756, 4.985, 9.935], [10.485, 2.63, 8.167], [10.72, 10.159, 5.655], [9.639, 7.004, 9.764], [7.304, 8.364, 2.523], [9.371, 4.523, 10.609], [9.827, 7.704, 3.12], [3.107, 10.392, 10.275], [2.732, 6.521, 7.687], [7.832, 7.901, 7.989], [3.483, 3.649, 5.758], [5.486, 6.422, 7.731], [4.052, 10.238, 5.11], [6.095, 4.287, 6.712], [10.426, 8.473, 7.732], [3.977, 6.371, 9.925], [6.805, 10.22, 1.006], [0.375, 1.455, 2.06], [5.847, 4.318, 1.722], [9.163, 4.617, 6.065], [7.06, 3.228, 4.047], [9.556, 1.754, 5.429]], "Si": [[9.226, 8.205, 8.769], [4.159, 2.031, 3.122], [0.292, 9.643, 7.055], [8.428, 7.091, 2.59], [1.957, 9.356, 10.704], [8.685, 5.98, 10.596], [2.967, 5.474, 8.977], [7.93, 10.591, 8.8]], "Ti": [[3.236, 10.16, 3.469], [8.727, 0.237, 5.8], [3.288, 2.431, 7.249], [0.957, 1.467, 8.678], [6.546, 4.658, 8.568], [7.424, 3.05, 2.3], [7.675, 10.486, 2.845], [5.161, 2.972, 0.273], [7.197, 0.911, 0.309], [2.081, 4.306, 4.706]], "Zr": [[4.449, 0.093, 9.044], [10.627, 9.427, 3.644], [4.592, 5.305, 2.945], [10.596, 3.317, 6.19], [6.053, 7.872, 8.922], [7.437, 4.768, 5.138], [9.24, 2.696, 9.841], [4.371, 5.431, 6.298]]}}, "structure_relaxed_by_dft": {"cubic_cell_side_angstrom": 11.02, "positions_angstrom": {"Ge": [[5.37, 0.38, 5.326], [10.689, 0.398, 0.836], [10.871, 3.062, 2.468], [3.83, 7.125, 0.492], [2.136, 4.367, 0.532], [2.632, 8.277, 7.979], [5.81, 8.753, 1.542]], "O": [[5.308, 8.268, 10.881], [3.437, 3.535, 3.141], [0.653, 10.076, 0.255], [8.903, 10.713, 7.519], [4.419, 9.505, 2.269], [5.39, 1.158, 10.478], [3.051, 5.846, 4.481], [0.698, 4.235, 1.454], [0.613, 10.83, 8.148], [4.23, 8.959, 8.207], [9.19, 3.485, 2.3], [1.564, 2.128, 6.828], [1.75, 8.978, 6.668], [7.939, 3.63, 8.558], [5.299, 1.942, 1.982], [6.372, 10.046, 8.766], [3.074, 5.658, 1.341], [0.278, 1.679, 10.373], [3.318, 3.112, 0.36], [4.486, 0.967, 7.095], [7.191, 6.066, 9.81], [4.989, 7.061, 1.905], [8.665, 10.077, 4.358], [9.811, 10.366, 2.085], [5.455, 3.872, 9.756], [1.57, 9.427, 3.452], [0.461, 3.371, 4.088], [5.561, 5.733, 4.663], [8.464, 6.556, 1.068], [7.234, 2.751, 0.315], [6.933, 0.527, 6.097], [7.772, 1.209, 2.223], [7.929, 5.942, 3.589], [3.577, 4.255, 8.088], [6.234, 10.737, 3.777], [4.81, 1.872, 4.604], [7.746, 1.053, 9.397], [2.52, 8.243, 0.752], [8.788, 9.51, 9.698], [9.171, 1.022, 0.178], [1.631, 8.393, 9.4], [3.041, 0.863, 2.977], [2.874, 1.659, 8.914], [1.073, 4.735, 6.096], [1.75, 4.971, 9.92], [10.492, 2.631, 8.178], [10.714, 10.18, 5.654], [9.638, 6.999, 9.758], [7.303, 8.37, 2.539], [9.35, 4.52, 10.607], [9.818, 7.696, 3.132], [3.102, 10.382, 10.264], [2.726, 6.514, 7.67], [7.836, 7.904, 7.978], [3.453, 3.657, 5.747], [5.487, 6.427, 7.699], [4.062, 10.197, 5.108], [6.075, 4.27, 6.711], [10.43, 8.477, 7.728], [3.98, 6.362, 9.899], [6.797, 10.214, 1.003], [0.367, 1.45, 2.081], [5.853, 4.315, 1.717], [9.151, 4.614, 6.082], [7.068, 3.198, 4.056], [9.544, 1.773, 5.42]], "Si": [[9.231, 8.204, 8.765], [4.151, 2.034, 3.132], [0.296, 9.654, 7.051], [8.418, 7.089, 2.593], [1.956, 9.339, 10.701], [8.673, 5.983, 10.591], [2.96, 5.464, 8.96], [7.931, 10.591, 8.786]], "Ti": [[3.234, 10.144, 3.472], [8.727, 0.248, 5.799], [3.283, 2.431, 7.22], [0.973, 1.476, 8.688], [6.535, 4.644, 8.56], [7.399, 3.052, 2.3], [7.665, 10.483, 2.85], [5.142, 2.932, 0.26], [7.213, 0.901, 0.306], [2.059, 4.34, 4.695]], "Zr": [[4.452, 0.079, 9.032], [10.623, 9.423, 3.648], [4.601, 5.304, 2.93], [10.594, 3.324, 6.201], [6.053, 7.861, 8.902], [7.428, 4.753, 5.138], [9.234, 2.695, 9.834], [4.356, 5.437, 6.28]]}}, "run_times": ["melt and quench on the learned potential PET-MAD-S 1.6 (with VASP's single points, to correct its pressure), 6 runs (99 to 102 atoms): 7,425 to 14,618 s each on 4 vCPUs (AMD EPYC).", "r²SCAN+rVV10 relaxation in VASP, 6 runs (99 to 102 atoms): 969 to 3,484 s each on 16 vCPUs (AMD EPYC, Intel Xeon).", "r²SCAN response to a field in VASP, 4 runs (99 to 102 atoms): 1,648 to 2,562 s each on 16 vCPUs (AMD EPYC).", "r²SCAN+rVV10 force constants in VASP, 4 runs (99 to 102 atoms): 940 to 1,329 s each on 16 vCPUs (AMD EPYC, Intel Xeon).", "r²SCAN+rVV10 elastic constants in VASP, 6 runs (99 to 102 atoms): 2,009 to 2,480 s each on 16 vCPUs (AMD EPYC).", "HSE06 levels in VASP, 4 runs (99 to 102 atoms): 210 to 455 s each on 16 vCPUs (AMD EPYC, Intel Xeon).", "r²SCAN optical spectrum in VASP, 4 runs (99 to 102 atoms): 835 to 1,113 s each on 16 vCPUs (AMD EPYC).", "r²SCAN response to a field in VASP (again, by damped steps, as the Born charges had missed their sum rule) (99 atoms): 1,720 s on 16 vCPUs (Intel Xeon)."]}